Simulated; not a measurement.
{"formula": "Tl3CeY2Se6", "space_group": "C2/m", "property": "band gap", "method": {"name": "HSE06, without phonons or spin–orbit coupling", "program": "dft", "known_error": "We have no test on such magnets, and in our tests on 44 magnetic insulators of 3d metals HSE06 missed the measured gap by 0.7 eV on average."}, "notes": ["The least direct gap is taken within one spin.", "Spin–orbit coupling, which is left out, may narrow this gap.", "In our tests on 202 insulators with thallium, it took 0.15 eV off the gap in the median, and up to 1.0.", "HSE06's band edges were sought on its k-mesh, at points where the ground state's bands lie at or near their edges, and where its own levels pointed to a narrower gap. So a place that symmetry doesn't fix is usually taken from those bands, and is only rough.", "HSE06 with spin–orbit coupling isn't set up here for magnets.", "Coordinates of k are in the reciprocal axes of the conventional cell.", "The remaining notes are on the crystal's structure and ground state.", "r²SCAN leaves the 4f electron of trivalent Ce at the Fermi level, which can make an insulator a metal. A partly filled 4f shell has several states in r²SCAN, and a calculation can end in one that is up to 0.1 eV per atom above the lowest.", "r²SCAN+rVV10 can choose the wrong magnetic order, or give one to a crystal that really has none."], "caution": "The crystal's structure or ground state is in some doubt; see the notes after the results.", "values": {"band_gap_eV": 1.86, "gap_type": "between opposite spins", "valence_top_at": "zone-boundary point k = (0, 0, 0.5)", "conduction_bottom_at": "near k = (0.56, 0.33, −0.51)", "least_direct_gap_eV": 2.3, "least_direct_gap_at": "zone-boundary point k = (0, 0, 0.5)", "band_gap_with_spin_orbit_eV": null}, "structure": {"cell": {"a": 7.287, "b": 12.615, "c": 8.042, "beta": 107.57}, "sites": [["Tl", "2a", 0, 0, 0], ["Tl", "4g", 0, 0.3355, 0], ["Ce", "2d", 0, 0.5, 0.5], ["Y", "4h", 0, 0.1668, 0.5], ["Se", "4i", 0.226, 0, 0.7067], ["Se", "8j", 0.2413, 0.3285, 0.7093]], "relaxed_in": "r²SCAN+rVV10", "starting_structure": "a calculated one from the Alexandria database"}, "ground_state": {"method": "r²SCAN+rVV10", "program": "dft", "energy_above_hull_meV_per_atom": 3, "band_gap_eV": 0.96, "magnetic_order": "ferromagnetic", "kind_of_order_is_decided_in_this_method": false}, "notes_on_the_results": {"notes": ["The valence top is in the minority spin, and the conduction bottom in the other.", "The remaining notes are on the crystal's structure and ground state.", "The magnetic order is undecided, since the states that were compared may fill their orbitals differently."]}, "run_times": {"this_property": ["HSE06 single point with band energies (12 atoms, 3×3×3 k-mesh, bands at 7 k-points, spin-polarised): 7.6 min on 16 vCPUs (Intel Xeon)."]}}